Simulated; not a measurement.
{"series": "H beside an impurity on one N site of GaN (at N93) in a stack of Al₂O₃ on GaN(0001), by the impurity", "what_changes": "the impurity", "about": "These values are gathered from the members' own records, and the series may have further members that aren't given here. A pair of members is compared in the methods that have both. The methods disagree on it if two put it in opposite orders, each by more than any stated margin, and it's otherwise too close to tell if one is within that margin. Signs are counted likewise. A percentage is null where the mean size is within the margin. Agreement between methods doesn't show that they're right.", "quantities": [{"quantity": "the binding energy against the free atoms or radicals, in eV, with the Fermi level at mid-gap in GaN", "methods_and_checks": ["Plane-wave PAW DFT, with waves that fade out about a cutoff of 510 eV and end at 561, the one k-point (¼, ¼, ¼) and 0.01 eV of Gaussian smearing. The meta-GGA r²SCAN and the screened hybrid HSE06 each relaxed all the atoms, at a fixed lattice. The learned potential PET-MAD proposed the forms. Each defect is in its lowest held charge, and a group such as OH is whole unless a note says otherwise. A layer's band edges are calculated apart, in the same functional on a k-mesh, and lined up by the potential at its inner atoms. They are the bulk material's, and lack a thin layer's confinement, though a monolayer's are those of the lone sheet. A crystal's have r²SCAN's shift from spin–orbit coupling, which nothing else has, and a glass's lie in the tails of its bands. Against 10 measured activation energies of H₂'s reaction with dangling bonds and of the H's loss, with zero-point terms, HSE06 was 0.35 eV off on average (16% of their size). That missed our marks, but beat predicting no change between like cases. The others' mean misses were: HISS 0.36 eV (17%), r²SCAN 0.39 eV (18%). At the Si and Ge of a channel, its barriers counted from H₂ in the gas were on average 0.33 eV too low (21%), and its energies to free an H atom 0.48 eV too high (18%). Some of the measured barriers count from H₂ dissolved in the oxide, which could move that first error by 0.1 eV (6%) either way. Those are all in Si, SiGe, SiC or SiO₂, and no other material's, passivant's or step's energy was checked. r²SCAN's anharmonic X–H stretches were on average 2.6% from 12 measured ones, some of them on free surfaces. That failed our check, as it did no better between like cases than predicting no change. Against 10 measured levels of dangling bonds at Si and SiC under SiO₂, HSE06 was 0.58 eV off on average (28% of the gap). That failed our check, as it did no better between like cases than predicting no change. On Si its +1/0 levels were on average 0.31 eV too low (28%), and its 0/−1 levels 0.13 eV too high (12%). On SiC those of a C adatom over a second-layer C, which may not be the measured centre, were 2.01 eV too high (62%). On the hollow site, which was tried afterwards, its +1/0 level was 0.43 eV too low (13%), and its 0/−1 level 0.92 eV too high (28%). Against 46 measured levels of main-group defects in bulk crystals, placed in the middle of such stacks' channels, HSE06 gave a value for 43, and was 0.13 eV off on average (7% of the gap). That missed our marks, but beat predicting no change between like cases. Against 24 measured levels of transition metals placed likewise, HSE06 was 0.18 eV off on average (13% of the gap). That passed our check. Against 9 measured levels in insulators, which are less surely assigned, HSE06 gave a value for 7, and was 0.54 eV off on average (8% of the insulator's calculated gap), mostly too low. That missed our marks, but beat predicting no change between like cases. Against 36 measured valence offsets at insulators, HSE06 was 0.73 eV off on average (36% of their size), mostly too low. That missed our marks, but beat predicting no change between like cases. HSE06's isotropic hyperfine couplings were a median of 22% from 9 measured ones. That missed our marks, but beat predicting no change between like cases. For Al₂O₃ on GaN(0001), the HSE06 barrier for holes from GaN into amorphous Al₂O₃, at its (0001) face, is 0.65 eV (60%) under the median of 5 laboratories' measurements, which span 1.4 eV. For Al₂O₃ on GaN(0001), the HSE06 barrier for holes from GaN into amorphous Al₂O₃, at its (000-1) face, is 0.56 eV (28%) under one laboratory's measurement. For Al₂O₃ on GaN(0001), the HSE06 barrier for electrons from GaN into amorphous Al₂O₃, at its (0001) face, is 0.40 eV (18%) under one laboratory's measurement. On Al₂O₃ on GaN(0001): The disorder of so small a cell leaves a built-in field of about 0.9 V/nm in the film, in HSE06, which shifts its levels with depth. The Al₂O₃ has partly ordered, following the crystal, with its O in five planes, so it is no true glass, though its band edges are taken as the glass's."], "members": [{"member": "C", "note": "At mid-gap HSE06 has the charge −1 when bare, and 0 with the passivant. With the passivant: In charge +1 the atoms ended in different forms in HSE06 and r²SCAN, so part of their difference is one of structure.", "HSE06": 2.51, "HISS": 2.49, "r²SCAN": 2.4}, {"member": "F", "note": "At mid-gap HSE06 has the charge +2 when bare, and +1 with the passivant.", "HSE06": 1.51, "HISS": 1.57, "r²SCAN": 1.77}, {"member": "O", "note": "At mid-gap HSE06 has the charge +1 when bare, and +2 with the passivant. In HSE06's charge +2 and 0 the passivant isn't bonded to O286, as it is in the rest. A level between the two sorts moves the passivant, which may have a barrier. ", "HSE06": 1.86, "HISS": 1.89, "r²SCAN": 1.73}, {"member": "S", "note": "At mid-gap HSE06 has the charge +1 when bare, and +2 with the passivant. ", "HSE06": 1.97, "HISS": 2.0, "r²SCAN": 1.84}, {"member": "Si", "note": "At mid-gap HSE06 has the charge +1 when bare, and 0 with the passivant. In HSE06's charge +6, +5, +4, +3, +2 and +1 the passivant isn't bonded to Si286, as it is in the rest. A level between the two sorts moves the passivant, which may have a barrier. Bare: In HSE06 these atoms have left their sites in the clean stack, by up to 3.9 Å: in charge +5, +4 and +3, Si286 and Ga149; in charge +2, +1 and 0, Si286 and Ga118. The energies and levels of such a charge include that rearrangement. Bare: In charge +3 the atoms ended in different forms in HSE06 and r²SCAN, so part of their difference is one of structure. With the passivant: In HSE06 these atoms have left their sites in the clean stack, by up to 3.9 Å: in charge +6, Si286 and Ga149; in charge +5, +4, +3, +2 and +1, Si286 and Ga118. The energies and levels of such a charge include that rearrangement. With the passivant: In charge +5 the atoms ended in different forms in HSE06 and r²SCAN, so part of their difference is one of structure.", "HSE06": 1.76, "HISS": 1.81, "r²SCAN": 1.81}], "agreement": {"margin": 0.05, "all methods": {"on_each_member's_sign": {"agree": 5, "disagree": 0}, "on_each_pair's_order": {"agree": 6, "disagree": 1, "too_close_to_tell": 3}}, "HISS against HSE06": {"on_each_member's_sign": {"agree": 5, "disagree": 0}, "on_each_pair's_order": {"agree": 10, "disagree": 0}, "mean_difference": 0.03, "mean_absolute_difference_as_percent_of_the_mean_size": 2.0, "mean_absolute_difference_in_changes_between_members_as_percent_of_their_mean_size": 8.1}, "r²SCAN against HSE06": {"on_each_member's_sign": {"agree": 5, "disagree": 0}, "on_each_pair's_order": {"agree": 6, "disagree": 1, "too_close_to_tell": 3}, "mean_difference": -0.012, "mean_absolute_difference_as_percent_of_the_mean_size": 7.1, "mean_absolute_difference_in_changes_between_members_as_percent_of_their_mean_size": 43.4}}}, {"quantity": "the energy that passivation takes up, in eV, with atoms exchanged with their elements and the Fermi level at mid-gap in GaN", "methods_and_checks": ["Plane-wave PAW DFT, with waves that fade out about a cutoff of 510 eV and end at 561, the one k-point (¼, ¼, ¼) and 0.01 eV of Gaussian smearing. The meta-GGA r²SCAN and the screened hybrid HSE06 each relaxed all the atoms, at a fixed lattice. The learned potential PET-MAD proposed the forms. Each defect is in its lowest held charge, and a group such as OH is whole unless a note says otherwise. A layer's band edges are calculated apart, in the same functional on a k-mesh, and lined up by the potential at its inner atoms. They are the bulk material's, and lack a thin layer's confinement, though a monolayer's are those of the lone sheet. A crystal's have r²SCAN's shift from spin–orbit coupling, which nothing else has, and a glass's lie in the tails of its bands. Against 10 measured activation energies of H₂'s reaction with dangling bonds and of the H's loss, with zero-point terms, HSE06 was 0.35 eV off on average (16% of their size). That missed our marks, but beat predicting no change between like cases. The others' mean misses were: HISS 0.36 eV (17%), r²SCAN 0.39 eV (18%). At the Si and Ge of a channel, its barriers counted from H₂ in the gas were on average 0.33 eV too low (21%), and its energies to free an H atom 0.48 eV too high (18%). Some of the measured barriers count from H₂ dissolved in the oxide, which could move that first error by 0.1 eV (6%) either way. Those are all in Si, SiGe, SiC or SiO₂, and no other material's, passivant's or step's energy was checked. r²SCAN's anharmonic X–H stretches were on average 2.6% from 12 measured ones, some of them on free surfaces. That failed our check, as it did no better between like cases than predicting no change. Against 10 measured levels of dangling bonds at Si and SiC under SiO₂, HSE06 was 0.58 eV off on average (28% of the gap). That failed our check, as it did no better between like cases than predicting no change. On Si its +1/0 levels were on average 0.31 eV too low (28%), and its 0/−1 levels 0.13 eV too high (12%). On SiC those of a C adatom over a second-layer C, which may not be the measured centre, were 2.01 eV too high (62%). On the hollow site, which was tried afterwards, its +1/0 level was 0.43 eV too low (13%), and its 0/−1 level 0.92 eV too high (28%). Against 46 measured levels of main-group defects in bulk crystals, placed in the middle of such stacks' channels, HSE06 gave a value for 43, and was 0.13 eV off on average (7% of the gap). That missed our marks, but beat predicting no change between like cases. Against 24 measured levels of transition metals placed likewise, HSE06 was 0.18 eV off on average (13% of the gap). That passed our check. Against 9 measured levels in insulators, which are less surely assigned, HSE06 gave a value for 7, and was 0.54 eV off on average (8% of the insulator's calculated gap), mostly too low. That missed our marks, but beat predicting no change between like cases. Against 36 measured valence offsets at insulators, HSE06 was 0.73 eV off on average (36% of their size), mostly too low. That missed our marks, but beat predicting no change between like cases. HSE06's isotropic hyperfine couplings were a median of 22% from 9 measured ones. That missed our marks, but beat predicting no change between like cases. For Al₂O₃ on GaN(0001), the HSE06 barrier for holes from GaN into amorphous Al₂O₃, at its (0001) face, is 0.65 eV (60%) under the median of 5 laboratories' measurements, which span 1.4 eV. For Al₂O₃ on GaN(0001), the HSE06 barrier for holes from GaN into amorphous Al₂O₃, at its (000-1) face, is 0.56 eV (28%) under one laboratory's measurement. For Al₂O₃ on GaN(0001), the HSE06 barrier for electrons from GaN into amorphous Al₂O₃, at its (0001) face, is 0.40 eV (18%) under one laboratory's measurement. On Al₂O₃ on GaN(0001): The disorder of so small a cell leaves a built-in field of about 0.9 V/nm in the film, in HSE06, which shifts its levels with depth. The Al₂O₃ has partly ordered, following the crystal, with its O in five planes, so it is no true glass, though its band edges are taken as the glass's."], "members": [{"member": "C", "note": "At mid-gap HSE06 has the charge −1 when bare, and 0 with the passivant. With the passivant: In charge +1 the atoms ended in different forms in HSE06 and r²SCAN, so part of their difference is one of structure.", "HSE06": -0.24, "HISS": -0.23, "r²SCAN": -0.06}, {"member": "F", "note": "At mid-gap HSE06 has the charge +2 when bare, and +1 with the passivant.", "HSE06": 0.75, "HISS": 0.69, "r²SCAN": 0.56}, {"member": "O", "note": "At mid-gap HSE06 has the charge +1 when bare, and +2 with the passivant. In HSE06's charge +2 and 0 the passivant isn't bonded to O286, as it is in the rest. A level between the two sorts moves the passivant, which may have a barrier. ", "HSE06": 0.4, "HISS": 0.38, "r²SCAN": 0.6}, {"member": "S", "note": "At mid-gap HSE06 has the charge +1 when bare, and +2 with the passivant. ", "HSE06": 0.29, "HISS": 0.26, "r²SCAN": 0.5}, {"member": "Si", "note": "At mid-gap HSE06 has the charge +1 when bare, and 0 with the passivant. In HSE06's charge +6, +5, +4, +3, +2 and +1 the passivant isn't bonded to Si286, as it is in the rest. A level between the two sorts moves the passivant, which may have a barrier. Bare: In HSE06 these atoms have left their sites in the clean stack, by up to 3.9 Å: in charge +5, +4 and +3, Si286 and Ga149; in charge +2, +1 and 0, Si286 and Ga118. The energies and levels of such a charge include that rearrangement. Bare: In charge +3 the atoms ended in different forms in HSE06 and r²SCAN, so part of their difference is one of structure. With the passivant: In HSE06 these atoms have left their sites in the clean stack, by up to 3.9 Å: in charge +6, Si286 and Ga149; in charge +5, +4, +3, +2 and +1, Si286 and Ga118. The energies and levels of such a charge include that rearrangement. With the passivant: In charge +5 the atoms ended in different forms in HSE06 and r²SCAN, so part of their difference is one of structure.", "HSE06": 0.5, "HISS": 0.46, "r²SCAN": 0.53}], "agreement": {"margin": 0.05, "all methods": {"on_each_member's_sign": {"agree": 5, "disagree": 0}, "on_each_pair's_order": {"agree": 6, "disagree": 1, "too_close_to_tell": 3}}, "HISS against HSE06": {"on_each_member's_sign": {"agree": 5, "disagree": 0}, "on_each_pair's_order": {"agree": 10, "disagree": 0}, "mean_difference": -0.028, "mean_absolute_difference_as_percent_of_the_mean_size": 7.3, "mean_absolute_difference_in_changes_between_members_as_percent_of_their_mean_size": 7.3}, "r²SCAN against HSE06": {"on_each_member's_sign": {"agree": 5, "disagree": 0}, "on_each_pair's_order": {"agree": 6, "disagree": 1, "too_close_to_tell": 3}, "mean_difference": 0.086, "mean_absolute_difference_as_percent_of_the_mean_size": 37.2, "mean_absolute_difference_in_changes_between_members_as_percent_of_their_mean_size": 44.3}}}, {"quantity": "the level +1/0 with the passivant, in eV over the valence edge of GaN", "methods_and_checks": ["Plane-wave PAW DFT, with waves that fade out about a cutoff of 510 eV and end at 561, the one k-point (¼, ¼, ¼) and 0.01 eV of Gaussian smearing. The meta-GGA r²SCAN and the screened hybrid HSE06 each relaxed all the atoms, at a fixed lattice. The learned potential PET-MAD proposed the forms. Each defect is in its lowest held charge, and a group such as OH is whole unless a note says otherwise. A layer's band edges are calculated apart, in the same functional on a k-mesh, and lined up by the potential at its inner atoms. They are the bulk material's, and lack a thin layer's confinement, though a monolayer's are those of the lone sheet. A crystal's have r²SCAN's shift from spin–orbit coupling, which nothing else has, and a glass's lie in the tails of its bands. Against 10 measured activation energies of H₂'s reaction with dangling bonds and of the H's loss, with zero-point terms, HSE06 was 0.35 eV off on average (16% of their size). That missed our marks, but beat predicting no change between like cases. The others' mean misses were: HISS 0.36 eV (17%), r²SCAN 0.39 eV (18%). At the Si and Ge of a channel, its barriers counted from H₂ in the gas were on average 0.33 eV too low (21%), and its energies to free an H atom 0.48 eV too high (18%). Some of the measured barriers count from H₂ dissolved in the oxide, which could move that first error by 0.1 eV (6%) either way. Those are all in Si, SiGe, SiC or SiO₂, and no other material's, passivant's or step's energy was checked. r²SCAN's anharmonic X–H stretches were on average 2.6% from 12 measured ones, some of them on free surfaces. That failed our check, as it did no better between like cases than predicting no change. Against 10 measured levels of dangling bonds at Si and SiC under SiO₂, HSE06 was 0.58 eV off on average (28% of the gap). That failed our check, as it did no better between like cases than predicting no change. On Si its +1/0 levels were on average 0.31 eV too low (28%), and its 0/−1 levels 0.13 eV too high (12%). On SiC those of a C adatom over a second-layer C, which may not be the measured centre, were 2.01 eV too high (62%). On the hollow site, which was tried afterwards, its +1/0 level was 0.43 eV too low (13%), and its 0/−1 level 0.92 eV too high (28%). Against 46 measured levels of main-group defects in bulk crystals, placed in the middle of such stacks' channels, HSE06 gave a value for 43, and was 0.13 eV off on average (7% of the gap). That missed our marks, but beat predicting no change between like cases. Against 24 measured levels of transition metals placed likewise, HSE06 was 0.18 eV off on average (13% of the gap). That passed our check. Against 9 measured levels in insulators, which are less surely assigned, HSE06 gave a value for 7, and was 0.54 eV off on average (8% of the insulator's calculated gap), mostly too low. That missed our marks, but beat predicting no change between like cases. Against 36 measured valence offsets at insulators, HSE06 was 0.73 eV off on average (36% of their size), mostly too low. That missed our marks, but beat predicting no change between like cases. HSE06's isotropic hyperfine couplings were a median of 22% from 9 measured ones. That missed our marks, but beat predicting no change between like cases. For Al₂O₃ on GaN(0001), the HSE06 barrier for holes from GaN into amorphous Al₂O₃, at its (0001) face, is 0.65 eV (60%) under the median of 5 laboratories' measurements, which span 1.4 eV. For Al₂O₃ on GaN(0001), the HSE06 barrier for holes from GaN into amorphous Al₂O₃, at its (000-1) face, is 0.56 eV (28%) under one laboratory's measurement. For Al₂O₃ on GaN(0001), the HSE06 barrier for electrons from GaN into amorphous Al₂O₃, at its (0001) face, is 0.40 eV (18%) under one laboratory's measurement. On Al₂O₃ on GaN(0001): The disorder of so small a cell leaves a built-in field of about 0.9 V/nm in the film, in HSE06, which shifts its levels with depth. The Al₂O₃ has partly ordered, following the crystal, with its O in five planes, so it is no true glass, though its band edges are taken as the glass's."], "members": [{"member": "C", "note": "With the passivant: In charge +1 the atoms ended in different forms in HSE06 and r²SCAN, so part of their difference is one of structure.", "HSE06": -0.08, "HISS": 0.24, "TASK": -0.47, "r²SCAN": -0.79}, {"member": "O", "note": "In HSE06 these two charges are never the lowest together. In HSE06's charge +2 and 0 the passivant isn't bonded to O286, as it is in the rest. A level between the two sorts moves the passivant, which may have a barrier. ", "HSE06": 1.11, "HISS": 1.55, "TASK": 0.43, "r²SCAN": 0.55}, {"member": "S", "note": "In HSE06 these two charges are never the lowest together. ", "HSE06": 1.58, "HISS": 2.04, "TASK": 0.9, "r²SCAN": 1.06}, {"member": "Si", "note": "In HSE06 these two charges are never the lowest together. In HSE06's charge +6, +5, +4, +3, +2 and +1 the passivant isn't bonded to Si286, as it is in the rest. A level between the two sorts moves the passivant, which may have a barrier. Bare: In HSE06 these atoms have left their sites in the clean stack, by up to 3.9 Å: in charge +5, +4 and +3, Si286 and Ga149; in charge +2, +1 and 0, Si286 and Ga118. The energies and levels of such a charge include that rearrangement. Bare: In charge +3 the atoms ended in different forms in HSE06 and r²SCAN, so part of their difference is one of structure. With the passivant: In HSE06 these atoms have left their sites in the clean stack, by up to 3.9 Å: in charge +6, Si286 and Ga149; in charge +5, +4, +3, +2 and +1, Si286 and Ga118. The energies and levels of such a charge include that rearrangement. With the passivant: In charge +5 the atoms ended in different forms in HSE06 and r²SCAN, so part of their difference is one of structure.", "HSE06": 1.23, "HISS": 1.69, "TASK": 0.89, "r²SCAN": 0.8}], "agreement": {"margin": 0.05, "HISS against HSE06": {"on_each_member's_sign": {"agree": 3, "disagree": 1}, "on_each_pair's_order": {"agree": 6, "disagree": 0}, "mean_difference": 0.42, "mean_absolute_difference_as_percent_of_the_mean_size": 42.0, "mean_absolute_difference_in_changes_between_members_as_percent_of_their_mean_size": 8.6}, "TASK against HSE06": {"on_each_member's_sign": {"agree": 4, "disagree": 0}, "on_each_pair's_order": {"agree": 5, "disagree": 0, "too_close_to_tell": 1}, "mean_difference": -0.523, "mean_absolute_difference_as_percent_of_the_mean_size": 52.3, "mean_absolute_difference_in_changes_between_members_as_percent_of_their_mean_size": 25.7}, "r²SCAN against HSE06": {"on_each_member's_sign": {"agree": 4, "disagree": 0}, "on_each_pair's_order": {"agree": 6, "disagree": 0}, "mean_difference": -0.555, "mean_absolute_difference_as_percent_of_the_mean_size": 55.5, "mean_absolute_difference_in_changes_between_members_as_percent_of_their_mean_size": 17.3}}}, {"quantity": "the level +3/+2 with the passivant, in eV over the valence edge of GaN", "methods_and_checks": ["Plane-wave PAW DFT, with waves that fade out about a cutoff of 510 eV and end at 561, the one k-point (¼, ¼, ¼) and 0.01 eV of Gaussian smearing. The meta-GGA r²SCAN and the screened hybrid HSE06 each relaxed all the atoms, at a fixed lattice. The learned potential PET-MAD proposed the forms. Each defect is in its lowest held charge, and a group such as OH is whole unless a note says otherwise. A layer's band edges are calculated apart, in the same functional on a k-mesh, and lined up by the potential at its inner atoms. They are the bulk material's, and lack a thin layer's confinement, though a monolayer's are those of the lone sheet. A crystal's have r²SCAN's shift from spin–orbit coupling, which nothing else has, and a glass's lie in the tails of its bands. Against 10 measured activation energies of H₂'s reaction with dangling bonds and of the H's loss, with zero-point terms, HSE06 was 0.35 eV off on average (16% of their size). That missed our marks, but beat predicting no change between like cases. The others' mean misses were: HISS 0.36 eV (17%), r²SCAN 0.39 eV (18%). At the Si and Ge of a channel, its barriers counted from H₂ in the gas were on average 0.33 eV too low (21%), and its energies to free an H atom 0.48 eV too high (18%). Some of the measured barriers count from H₂ dissolved in the oxide, which could move that first error by 0.1 eV (6%) either way. Those are all in Si, SiGe, SiC or SiO₂, and no other material's, passivant's or step's energy was checked. r²SCAN's anharmonic X–H stretches were on average 2.6% from 12 measured ones, some of them on free surfaces. That failed our check, as it did no better between like cases than predicting no change. Against 10 measured levels of dangling bonds at Si and SiC under SiO₂, HSE06 was 0.58 eV off on average (28% of the gap). That failed our check, as it did no better between like cases than predicting no change. On Si its +1/0 levels were on average 0.31 eV too low (28%), and its 0/−1 levels 0.13 eV too high (12%). On SiC those of a C adatom over a second-layer C, which may not be the measured centre, were 2.01 eV too high (62%). On the hollow site, which was tried afterwards, its +1/0 level was 0.43 eV too low (13%), and its 0/−1 level 0.92 eV too high (28%). Against 46 measured levels of main-group defects in bulk crystals, placed in the middle of such stacks' channels, HSE06 gave a value for 43, and was 0.13 eV off on average (7% of the gap). That missed our marks, but beat predicting no change between like cases. Against 24 measured levels of transition metals placed likewise, HSE06 was 0.18 eV off on average (13% of the gap). That passed our check. Against 9 measured levels in insulators, which are less surely assigned, HSE06 gave a value for 7, and was 0.54 eV off on average (8% of the insulator's calculated gap), mostly too low. That missed our marks, but beat predicting no change between like cases. Against 36 measured valence offsets at insulators, HSE06 was 0.73 eV off on average (36% of their size), mostly too low. That missed our marks, but beat predicting no change between like cases. HSE06's isotropic hyperfine couplings were a median of 22% from 9 measured ones. That missed our marks, but beat predicting no change between like cases. For Al₂O₃ on GaN(0001), the HSE06 barrier for holes from GaN into amorphous Al₂O₃, at its (0001) face, is 0.65 eV (60%) under the median of 5 laboratories' measurements, which span 1.4 eV. For Al₂O₃ on GaN(0001), the HSE06 barrier for holes from GaN into amorphous Al₂O₃, at its (000-1) face, is 0.56 eV (28%) under one laboratory's measurement. For Al₂O₃ on GaN(0001), the HSE06 barrier for electrons from GaN into amorphous Al₂O₃, at its (0001) face, is 0.40 eV (18%) under one laboratory's measurement. On Al₂O₃ on GaN(0001): The disorder of so small a cell leaves a built-in field of about 0.9 V/nm in the film, in HSE06, which shifts its levels with depth. The Al₂O₃ has partly ordered, following the crystal, with its O in five planes, so it is no true glass, though its band edges are taken as the glass's."], "members": [{"member": "F", "note": "In HSE06 these two charges are never the lowest together.", "HSE06": 2.59, "HISS": 3.06, "TASK": 2.37, "r²SCAN": 1.96}, {"member": "Si", "note": "In HSE06 these two charges are never the lowest together. In HSE06's charge +6, +5, +4, +3, +2 and +1 the passivant isn't bonded to Si286, as it is in the rest. A level between the two sorts moves the passivant, which may have a barrier. Bare: In HSE06 these atoms have left their sites in the clean stack, by up to 3.9 Å: in charge +5, +4 and +3, Si286 and Ga149; in charge +2, +1 and 0, Si286 and Ga118. The energies and levels of such a charge include that rearrangement. Bare: In charge +3 the atoms ended in different forms in HSE06 and r²SCAN, so part of their difference is one of structure. With the passivant: In HSE06 these atoms have left their sites in the clean stack, by up to 3.9 Å: in charge +6, Si286 and Ga149; in charge +5, +4, +3, +2 and +1, Si286 and Ga118. The energies and levels of such a charge include that rearrangement. With the passivant: In charge +5 the atoms ended in different forms in HSE06 and r²SCAN, so part of their difference is one of structure.", "HSE06": 0.93, "HISS": 1.19, "TASK": 0.5, "r²SCAN": 0.4}], "agreement": {"margin": 0.05, "HISS against HSE06": {"on_each_member's_sign": {"agree": 2, "disagree": 0}, "on_each_pair's_order": {"agree": 1, "disagree": 0}, "mean_difference": 0.365, "mean_absolute_difference_as_percent_of_the_mean_size": 20.7, "mean_absolute_difference_in_changes_between_members_as_percent_of_their_mean_size": 12.7}, "TASK against HSE06": {"on_each_member's_sign": {"agree": 2, "disagree": 0}, "on_each_pair's_order": {"agree": 1, "disagree": 0}, "mean_difference": -0.325, "mean_absolute_difference_as_percent_of_the_mean_size": 18.5, "mean_absolute_difference_in_changes_between_members_as_percent_of_their_mean_size": 12.7}, "r²SCAN against HSE06": {"on_each_member's_sign": {"agree": 2, "disagree": 0}, "on_each_pair's_order": {"agree": 1, "disagree": 0}, "mean_difference": -0.58, "mean_absolute_difference_as_percent_of_the_mean_size": 33.0, "mean_absolute_difference_in_changes_between_members_as_percent_of_their_mean_size": 6.0}}}, {"quantity": "the level +2/+1 with the passivant, in eV over the valence edge of GaN", "methods_and_checks": ["Plane-wave PAW DFT, with waves that fade out about a cutoff of 510 eV and end at 561, the one k-point (¼, ¼, ¼) and 0.01 eV of Gaussian smearing. The meta-GGA r²SCAN and the screened hybrid HSE06 each relaxed all the atoms, at a fixed lattice. The learned potential PET-MAD proposed the forms. Each defect is in its lowest held charge, and a group such as OH is whole unless a note says otherwise. A layer's band edges are calculated apart, in the same functional on a k-mesh, and lined up by the potential at its inner atoms. They are the bulk material's, and lack a thin layer's confinement, though a monolayer's are those of the lone sheet. A crystal's have r²SCAN's shift from spin–orbit coupling, which nothing else has, and a glass's lie in the tails of its bands. Against 10 measured activation energies of H₂'s reaction with dangling bonds and of the H's loss, with zero-point terms, HSE06 was 0.35 eV off on average (16% of their size). That missed our marks, but beat predicting no change between like cases. The others' mean misses were: HISS 0.36 eV (17%), r²SCAN 0.39 eV (18%). At the Si and Ge of a channel, its barriers counted from H₂ in the gas were on average 0.33 eV too low (21%), and its energies to free an H atom 0.48 eV too high (18%). Some of the measured barriers count from H₂ dissolved in the oxide, which could move that first error by 0.1 eV (6%) either way. Those are all in Si, SiGe, SiC or SiO₂, and no other material's, passivant's or step's energy was checked. r²SCAN's anharmonic X–H stretches were on average 2.6% from 12 measured ones, some of them on free surfaces. That failed our check, as it did no better between like cases than predicting no change. Against 10 measured levels of dangling bonds at Si and SiC under SiO₂, HSE06 was 0.58 eV off on average (28% of the gap). That failed our check, as it did no better between like cases than predicting no change. On Si its +1/0 levels were on average 0.31 eV too low (28%), and its 0/−1 levels 0.13 eV too high (12%). On SiC those of a C adatom over a second-layer C, which may not be the measured centre, were 2.01 eV too high (62%). On the hollow site, which was tried afterwards, its +1/0 level was 0.43 eV too low (13%), and its 0/−1 level 0.92 eV too high (28%). Against 46 measured levels of main-group defects in bulk crystals, placed in the middle of such stacks' channels, HSE06 gave a value for 43, and was 0.13 eV off on average (7% of the gap). That missed our marks, but beat predicting no change between like cases. Against 24 measured levels of transition metals placed likewise, HSE06 was 0.18 eV off on average (13% of the gap). That passed our check. Against 9 measured levels in insulators, which are less surely assigned, HSE06 gave a value for 7, and was 0.54 eV off on average (8% of the insulator's calculated gap), mostly too low. That missed our marks, but beat predicting no change between like cases. Against 36 measured valence offsets at insulators, HSE06 was 0.73 eV off on average (36% of their size), mostly too low. That missed our marks, but beat predicting no change between like cases. HSE06's isotropic hyperfine couplings were a median of 22% from 9 measured ones. That missed our marks, but beat predicting no change between like cases. For Al₂O₃ on GaN(0001), the HSE06 barrier for holes from GaN into amorphous Al₂O₃, at its (0001) face, is 0.65 eV (60%) under the median of 5 laboratories' measurements, which span 1.4 eV. For Al₂O₃ on GaN(0001), the HSE06 barrier for holes from GaN into amorphous Al₂O₃, at its (000-1) face, is 0.56 eV (28%) under one laboratory's measurement. For Al₂O₃ on GaN(0001), the HSE06 barrier for electrons from GaN into amorphous Al₂O₃, at its (0001) face, is 0.40 eV (18%) under one laboratory's measurement. On Al₂O₃ on GaN(0001): The disorder of so small a cell leaves a built-in field of about 0.9 V/nm in the film, in HSE06, which shifts its levels with depth. The Al₂O₃ has partly ordered, following the crystal, with its O in five planes, so it is no true glass, though its band edges are taken as the glass's."], "members": [{"member": "F", "note": "In HSE06 these two charges are never the lowest together.", "HSE06": 0.18, "HISS": 0.51, "TASK": -0.58, "r²SCAN": -0.43}, {"member": "O", "note": "In HSE06 these two charges are never the lowest together. In HSE06's charge +2 and 0 the passivant isn't bonded to O286, as it is in the rest. A level between the two sorts moves the passivant, which may have a barrier. ", "HSE06": 3.93, "HISS": 4.45, "TASK": 3.62, "r²SCAN": 3.26}, {"member": "S", "note": "In HSE06 these two charges are never the lowest together. ", "HSE06": 4.06, "HISS": 4.6, "TASK": 3.81, "r²SCAN": 3.37}, {"member": "Si", "note": "In HSE06 these two charges are never the lowest together. In HSE06's charge +6, +5, +4, +3, +2 and +1 the passivant isn't bonded to Si286, as it is in the rest. A level between the two sorts moves the passivant, which may have a barrier. Bare: In HSE06 these atoms have left their sites in the clean stack, by up to 3.9 Å: in charge +5, +4 and +3, Si286 and Ga149; in charge +2, +1 and 0, Si286 and Ga118. The energies and levels of such a charge include that rearrangement. Bare: In charge +3 the atoms ended in different forms in HSE06 and r²SCAN, so part of their difference is one of structure. With the passivant: In HSE06 these atoms have left their sites in the clean stack, by up to 3.9 Å: in charge +6, Si286 and Ga149; in charge +5, +4, +3, +2 and +1, Si286 and Ga118. The energies and levels of such a charge include that rearrangement. With the passivant: In charge +5 the atoms ended in different forms in HSE06 and r²SCAN, so part of their difference is one of structure.", "HSE06": 1.34, "HISS": 1.7, "TASK": 0.81, "r²SCAN": 0.77}], "agreement": {"margin": 0.05, "HISS against HSE06": {"on_each_member's_sign": {"agree": 4, "disagree": 0}, "on_each_pair's_order": {"agree": 6, "disagree": 0}, "mean_difference": 0.438, "mean_absolute_difference_as_percent_of_the_mean_size": 18.4, "mean_absolute_difference_in_changes_between_members_as_percent_of_their_mean_size": 5.6}, "TASK against HSE06": {"on_each_member's_sign": {"agree": 3, "disagree": 1}, "on_each_pair's_order": {"agree": 6, "disagree": 0}, "mean_difference": -0.462, "mean_absolute_difference_as_percent_of_the_mean_size": 19.5, "mean_absolute_difference_in_changes_between_members_as_percent_of_their_mean_size": 12.3}, "r²SCAN against HSE06": {"on_each_member's_sign": {"agree": 3, "disagree": 1}, "on_each_pair's_order": {"agree": 6, "disagree": 0}, "mean_difference": -0.635, "mean_absolute_difference_as_percent_of_the_mean_size": 26.7, "mean_absolute_difference_in_changes_between_members_as_percent_of_their_mean_size": 3.0}}}, {"quantity": "the level +2/0 with the passivant, in eV over the valence edge of GaN", "methods_and_checks": ["Plane-wave PAW DFT, with waves that fade out about a cutoff of 510 eV and end at 561, the one k-point (¼, ¼, ¼) and 0.01 eV of Gaussian smearing. The meta-GGA r²SCAN and the screened hybrid HSE06 each relaxed all the atoms, at a fixed lattice. The learned potential PET-MAD proposed the forms. Each defect is in its lowest held charge, and a group such as OH is whole unless a note says otherwise. A layer's band edges are calculated apart, in the same functional on a k-mesh, and lined up by the potential at its inner atoms. They are the bulk material's, and lack a thin layer's confinement, though a monolayer's are those of the lone sheet. A crystal's have r²SCAN's shift from spin–orbit coupling, which nothing else has, and a glass's lie in the tails of its bands. Against 10 measured activation energies of H₂'s reaction with dangling bonds and of the H's loss, with zero-point terms, HSE06 was 0.35 eV off on average (16% of their size). That missed our marks, but beat predicting no change between like cases. The others' mean misses were: HISS 0.36 eV (17%), r²SCAN 0.39 eV (18%). At the Si and Ge of a channel, its barriers counted from H₂ in the gas were on average 0.33 eV too low (21%), and its energies to free an H atom 0.48 eV too high (18%). Some of the measured barriers count from H₂ dissolved in the oxide, which could move that first error by 0.1 eV (6%) either way. Those are all in Si, SiGe, SiC or SiO₂, and no other material's, passivant's or step's energy was checked. r²SCAN's anharmonic X–H stretches were on average 2.6% from 12 measured ones, some of them on free surfaces. That failed our check, as it did no better between like cases than predicting no change. Against 10 measured levels of dangling bonds at Si and SiC under SiO₂, HSE06 was 0.58 eV off on average (28% of the gap). That failed our check, as it did no better between like cases than predicting no change. On Si its +1/0 levels were on average 0.31 eV too low (28%), and its 0/−1 levels 0.13 eV too high (12%). On SiC those of a C adatom over a second-layer C, which may not be the measured centre, were 2.01 eV too high (62%). On the hollow site, which was tried afterwards, its +1/0 level was 0.43 eV too low (13%), and its 0/−1 level 0.92 eV too high (28%). Against 46 measured levels of main-group defects in bulk crystals, placed in the middle of such stacks' channels, HSE06 gave a value for 43, and was 0.13 eV off on average (7% of the gap). That missed our marks, but beat predicting no change between like cases. Against 24 measured levels of transition metals placed likewise, HSE06 was 0.18 eV off on average (13% of the gap). That passed our check. Against 9 measured levels in insulators, which are less surely assigned, HSE06 gave a value for 7, and was 0.54 eV off on average (8% of the insulator's calculated gap), mostly too low. That missed our marks, but beat predicting no change between like cases. Against 36 measured valence offsets at insulators, HSE06 was 0.73 eV off on average (36% of their size), mostly too low. That missed our marks, but beat predicting no change between like cases. HSE06's isotropic hyperfine couplings were a median of 22% from 9 measured ones. That missed our marks, but beat predicting no change between like cases. For Al₂O₃ on GaN(0001), the HSE06 barrier for holes from GaN into amorphous Al₂O₃, at its (0001) face, is 0.65 eV (60%) under the median of 5 laboratories' measurements, which span 1.4 eV. For Al₂O₃ on GaN(0001), the HSE06 barrier for holes from GaN into amorphous Al₂O₃, at its (000-1) face, is 0.56 eV (28%) under one laboratory's measurement. For Al₂O₃ on GaN(0001), the HSE06 barrier for electrons from GaN into amorphous Al₂O₃, at its (0001) face, is 0.40 eV (18%) under one laboratory's measurement. On Al₂O₃ on GaN(0001): The disorder of so small a cell leaves a built-in field of about 0.9 V/nm in the film, in HSE06, which shifts its levels with depth. The Al₂O₃ has partly ordered, following the crystal, with its O in five planes, so it is no true glass, though its band edges are taken as the glass's."], "members": [{"member": "O", "note": "In HSE06's charge +2 and 0 the passivant isn't bonded to O286, as it is in the rest. A level between the two sorts moves the passivant, which may have a barrier. ", "HSE06": 2.52, "HISS": 3.0, "TASK": 2.03, "r²SCAN": 1.9}, {"member": "S", "HSE06": 2.82, "HISS": 3.32, "TASK": 2.36, "r²SCAN": 2.21}, {"member": "Si", "note": "In HSE06's charge +6, +5, +4, +3, +2 and +1 the passivant isn't bonded to Si286, as it is in the rest. A level between the two sorts moves the passivant, which may have a barrier. Bare: In HSE06 these atoms have left their sites in the clean stack, by up to 3.9 Å: in charge +5, +4 and +3, Si286 and Ga149; in charge +2, +1 and 0, Si286 and Ga118. The energies and levels of such a charge include that rearrangement. Bare: In charge +3 the atoms ended in different forms in HSE06 and r²SCAN, so part of their difference is one of structure. With the passivant: In HSE06 these atoms have left their sites in the clean stack, by up to 3.9 Å: in charge +6, Si286 and Ga149; in charge +5, +4, +3, +2 and +1, Si286 and Ga118. The energies and levels of such a charge include that rearrangement. With the passivant: In charge +5 the atoms ended in different forms in HSE06 and r²SCAN, so part of their difference is one of structure.", "HSE06": 1.29, "HISS": 1.7, "TASK": 0.85, "r²SCAN": 0.78}], "agreement": {"margin": 0.05, "HISS against HSE06": {"on_each_member's_sign": {"agree": 3, "disagree": 0}, "on_each_pair's_order": {"agree": 3, "disagree": 0}, "mean_difference": 0.463, "mean_absolute_difference_as_percent_of_the_mean_size": 21.0, "mean_absolute_difference_in_changes_between_members_as_percent_of_their_mean_size": 5.9}, "TASK against HSE06": {"on_each_member's_sign": {"agree": 3, "disagree": 0}, "on_each_pair's_order": {"agree": 3, "disagree": 0}, "mean_difference": -0.463, "mean_absolute_difference_as_percent_of_the_mean_size": 21.0, "mean_absolute_difference_in_changes_between_members_as_percent_of_their_mean_size": 3.3}, "r²SCAN against HSE06": {"on_each_member's_sign": {"agree": 3, "disagree": 0}, "on_each_pair's_order": {"agree": 3, "disagree": 0}, "mean_difference": -0.58, "mean_absolute_difference_as_percent_of_the_mean_size": 26.2, "mean_absolute_difference_in_changes_between_members_as_percent_of_their_mean_size": 7.2}}}]}